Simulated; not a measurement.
{"fragment": "CHCC", "formula": "C3H", "face": "C49-TiSi₂(021)", "about": "Part of a network of reactions for the thermal atomic layer deposition of TiSi2 on itself. The slab was cut from the crystal at rev-vdW-DF2's lattice (a = 3.537, b = 13.585, c = 3.572 Å), and is 8.6 Å thick, with its lowest 56% of atoms held and Si outermost. In rev-vdW-DF2 it had the lowest surface energy, by only 0.1%, of 34 endings of 9 low-index faces that aren't polar, each in its smallest cell, at chemical potentials midway between those of the film's equilibria with its two neighbouring solids. In rev-vdW-DF2's tests of this slab with Cl, CO and an adatom, a finer k-mesh than the energies' moved an energy of adsorption by up to 0.010 eV (0.7%), a wider cell (where the site was the same) by 0.01 eV (0.8%), and more held layers by 0.04 eV (3.3%), where the percentages are of those energies' mean size. By rev-vdW-DF2's static energies this ending would take up more Si even at the film's Si-poor limit, so a lone fragment here binds to a face that would probably be partly covered. The solid TiSi2 of a cycle's reactions is the usual form, against which this one's static energy is -0.015 eV an atom in rev-vdW-DF2. The film is taken to be this form of the crystal, though it may grow in another, or be amorphous.", "method": "Plane-wave PAW DFT. rev-vdW-DF2 made the structures and vibrations, from starts that learned potentials proposed, and r²SCAN+rVV10, optB88-vdW and RPBE are single points on those structures. optB88-vdW is close kin to rev-vdW-DF2, so their agreement shows little, and RPBE has no dispersion, so it binds large fragments too weakly. A star marks what is adsorbed. Each fragment is alone in its cell on a clean face, where a film that grows is crowded and rough. Energies are electronic, with no zero-point energy unless they say so. The slab is Ti30Si60, with its lowest 50 atoms held, in a cell of 1.36 nm² by 22.5 Å, with a dipole correction. Its k-mesh is 2×2 shifted for structures and 3×3 for energies, which are extrapolated from a Gaussian smearing of 0.2 eV. Each energy had a search for lower electronic states. rev-vdW-DF2's also tested for a magnet, and the other methods have spin only where it found one. Free molecules and solids were relaxed in rev-vdW-DF2 too, in cells and meshes of their own, and each method has one cutoff for them and the slab. Atoms count as bonded within 1.22 times the sum of their covalent radii plus 0.1 Å, and hollows of different stacking aren't told apart. Wavenumbers are with the slab held still, so by the reduced mass the stretch of a bond to one of its atoms is too low, by up to about half where that atom is much the lighter.", "search": "The learned potential PET-MAD relaxed 112 starts, which were made by docking it at random sites. It then tried 64 changes to the lowest. Another learned potential relaxed 144 more starts. DFT relaxed 2 of the proposed structures.", "known_errors": ["Against 9 binding energies of H, O and small molecules on Ru, Rh and Ir, derived from measurements, the mean absolute error was 0.33 eV (29% of the mean size) in rev-vdW-DF2, 0.49 (43%) in r²SCAN+rVV10, 0.33 (29%) in optB88-vdW and 0.29 (25%) in RPBE. In rev-vdW-DF2, all of them were too strong. RPBE's error is mostly that of NH₃ and two alkanes, which it binds too weakly or not at all. In rev-vdW-DF2, 7 differences between them of over 0.2 eV (0.61 on average) were 25% off, and 100% had the right sign. So rev-vdW-DF2 missed our pass mark (0.2 eV and 25%, with differences under 50% off and 85% right in sign). Trends between faces are barely tested. No measured case had a halogen, a precursor or a large ligand, or was on Mo or a compound.", "A random 75 early fragments were searched again, about three times as hard and from another seed. In rev-vdW-DF2 that found a state over 0.1 eV lower (3% of a mean formation energy) in 6 of them, by at most 0.8 eV. The larger ones among them had had about 50 to 65 starts on PET-MAD, where later ones have 112."], "formation_energy_eV": {"reaction": "3 CH4(g) → CHCC* + 5.5 H2(g)", "rev-vdW-DF2": 3.89, "r²SCAN+rVV10": 4.35, "optB88-vdW": 3.86, "RPBE": 4.9, "range": "1.04 eV, 24% of their mean size (0.49 eV without RPBE)", "signs": "agree"}, "in_rev-vdW-DF2": {"bonded": "C to 1 Si and 2 Ti; C to 1 Ti; C to 1 Si and 1 Ti", "bonds_to_the_slab_Å": {"C1–Si(s)": [1.84], "C1–Ti(s)": [2.27, 2.4], "C2–Ti(s)": [2.25], "C3–Si(s)": [1.88], "C3–Ti(s)": [2.45]}, "own_bonds_Å": {"C1–C2": 1.29, "C2–C3": 1.34, "C3–H4": 1.09}, "bader_charge_e": -1.93, "bader_charges_e": {"C1": -0.91, "C2": -0.42, "C3": -0.69, "H4": 0.1}, "work_function_eV": {"clean": 4.95, "with_it": 4.74}, "d_band_centre_of_the_bonded_atoms_when_clean_eV": 1.01, "largest_move_of_a_slab_atom_Å": 0.41, "wavenumbers_cm-1": "175 249 308 403 441 508 594 655 1039 1198 1798 3040", "poses_and_their_eV_above_it_on_the_structures_mesh": [["C to 1 Si and 2 Ti; C to 1 Ti; C to 1 Si and 1 Ti", 0.0], ["C to 1 Si and 1 Ti (×2); C to 1 Ti", 0.45]], "structure_Å": "C1 0.00 0.00 0.59; C2 0.05 -1.23 0.98; C3 0.19 -2.57 0.97; H4 0.71 -3.10 1.78; Ti(s) -1.43 0.81 -0.97; Ti(s) 1.16 -1.42 -0.96; Si(s) 1.18 1.32 0.09; Si(s) -0.60 -3.54 -0.42"}, "run_times": ["a search for a fragment's poses with the learned potential PET-MAD (94 atoms): 632 s on 16 vCPUs (AMD EPYC).", "relaxations with a learned potential, and not DFT (94 atoms): 17 s on one shared H100.", "rev-vdW-DF2 relaxation of a slab, 3 runs (90 to 94 atoms): 52 to 218 s each on 16 vCPUs (AMD EPYC, Intel Xeon).", "rev-vdW-DF2 single point on a slab, with a search for lower electronic states, 3 runs (90 to 94 atoms): 19 to 406 s each on 16 vCPUs (AMD EPYC, Intel Xeon).", "r²SCAN+rVV10 single point on a slab, with a search for lower electronic states, 2 runs (90 to 94 atoms): 239 to 349 s each on 16 vCPUs (Intel Xeon).", "optB88-vdW single point on a slab, with a search for lower electronic states, 2 runs (90 to 94 atoms): 46 to 90 s each on 16 vCPUs (AMD EPYC).", "RPBE single point on a slab, with a search for lower electronic states, 2 runs (90 to 94 atoms): 58 to 59 s each on 16 vCPUs (Intel Xeon).", "rev-vdW-DF2 force constants of an adsorbate by finite differences in the DFT code (94 atoms): 318 s on 16 vCPUs (AMD EPYC)."]}